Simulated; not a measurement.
{"formula": "AgCu7F12", "space_group": "R-3", "property": "relaxed structure and formation energy", "method": {"name": "r²SCAN+U (U = 3 eV on Cu)", "program": "dft", "known_error": "On oxides, oxysalts and halides of mono- and divalent Cu in our tests, each left out of the fit of its elements' energies, it missed measured formation enthalpies by 0.02 eV per atom on average. Its competing phases and elements may have used any of our builds. Put on one zero, their energies agreed within 0.13 meV per atom in nine of ten, but about one magnetic run in fifty ended in another state."}, "notes": ["A learned potential took the relaxation's first steps, and DFT finished it. No distortion of lower symmetry was looked for, except any that an order of spins or orbitals brings, so the crystal may be unstable against one.", "The hull is built from a list of measured and predicted phases of these elements, in the same method. Most of those were relaxed by a learned potential and then loosely by DFT, which in a few left the potential's cell as it was.", "The energies of the metals with a U, and of O₂, F₂ and Cl₂, each have a shift that is fitted to measured formation enthalpies.", "The states at the Fermi level are averaged over about 0.1 eV.", "A label such as Cu1 counts that element's sites, in the structure's order.", "The formation energy is relative to fcc Ag, Cu's fitted energy and F₂'s fitted energy.", "r²SCAN+U can choose the wrong magnetic order, or give one to a crystal that really has none.", "With a U, an order of the d orbitals can distort a crystal far more than it really does."], "caution": "Some of these results are doubtful; see the notes after them.", "structure": {"cell": {"a": 11.089, "c": 6.565}, "sites": [["Ag", "3a", 0, 0, 0], ["Cu", "3b", 0, 0, 0.5], ["Cu", "9d", 0.5, 0, 0.5], ["Cu", "9e", 0.5, 0, 0], ["F", "18f", 0.0265, 0.1941, 0.6499], ["F", "18f", 0.0298, 0.2357, 0.1122]], "relaxed_in": "r²SCAN+U (U = 3 eV on Cu)", "before_relaxation": {"source": "a calculated one from the Alexandria database", "space_group": "Im-3", "cell": {"a": 7.847}, "sites": [["Ag", "2a", 0, 0, 0], ["Cu", "6b", 0, 0.5, 0.5], ["Cu", "8c", 0.25, 0.25, 0.25], ["F", "24g", 0, 0.1743, 0.3136]]}}, "values": {"formation_energy_eV_per_atom": -1.596, "energy_above_hull_meV_per_atom": 95, "band_gap_eV": 0.0, "states_at_fermi_level_per_eV_per_atom": 0.53, "unenhanced_sommerfeld_coefficient_mJ_per_K2_per_mol_of_atoms": 1.25, "density_g_per_cm3": 5.56, "volume_Å3_per_atom": 11.65, "magnetic_order": "ferromagnetic", "kind_of_order_is_decided_in_this_method": true, "net_moment_μB_per_formula_unit": 4.0, "dimensions_of_bonding": 3, "is_polar": false, "nearest_neighbours_Å": {"Cu–F": 1.95, "Ag–F": 2.57}, "neighbours": {"Ag": "12 F (6 at 2.57 and 6 at 3.06 Å) [distorted AgF₁₂ icosahedron]", "Cu1": "6 F at 2.25 Å [CuF₆ octahedron, angles 78 to 102°]", "Cu2": "6 F (2 at 1.95, 2 at 1.96 and 2 at 2.28 Å) [CuF₆ octahedron, uneven bonds, angles 85 to 95°]", "Cu3": "6 F (2 at 1.98, 2 at 2.01 and 2 at 2.59 Å)", "F1": "4 Cu (3 at 1.96 to 2.25 and 1 at 2.59 Å) and 1 Ag at 3.06 Å", "F2": "3 Cu (1 at 1.95, 1 at 1.98 and 1 at 2.28 Å, the nearest two 119° apart) and 1 Ag at 2.57 Å"}, "shortest_distances_of_other_pairs_Å": {"Ag–Cu": 3.28, "Cu–Cu": 3.28}, "lowest_mixture_of_other_formulas": [{"formula": "CuF2", "space_group": "P2_1/c", "share_of_atoms": 0.9, "formation_energy_eV_per_atom": -1.878, "structure_is_from": "the Materials Project"}, {"formula": "Ag", "share_of_atoms": 0.05}, {"formula": "Cu", "share_of_atoms": 0.05}], "energy_above_that_mixture_meV_per_atom": 95}, "notes_on_the_results": {"notes": ["The crystal's relaxation began in space group Im-3 with 20 atoms in the primitive cell, and didn't keep that symmetry.", "Through its 12 F, Ag shares faces with 8 Cu, edges with 6 Cu, and corners with 6 Cu. Through its 6 F, Cu1 shares faces with 2 Ag, edges with 6 Cu, and corners with 6 Cu (Cu–F–Cu 134°). Through its 6 F, Cu2 shares faces with 2 Ag, edges with 2 Cu, and corners with 10 Cu (Cu–F–Cu 117 to 134°). Through its 6 F, Cu3 shares edges with 2 Ag and 4 Cu, and corners with 2 Ag and 8 Cu (Cu–F–Cu 114 to 119°).", "No other structure of this formula was found to lie lower.", "The lowest calculated mixture of competing phases rests on the fitted energy of Cu, with which that metal's compounds are usually off by 0.1 eV for each of its atoms, and seldom by over 0.3. Alloys and other metal-rich compounds of Cu are left out in r²SCAN+U, and one of them might lower the mixture.", "Occupations of the d shells' natural orbitals, out of 1 for each spin, with U = 3 eV on Cu: Cu3, majority 1.00 × 3, 0.99 × 2 and minority 1.00 × 3, 0.98, 0.59; Cu2, majority 1.00 × 3, 0.99 × 2 and minority 1.00 × 3, 0.99, 0.37; Cu1, majority 1.00 × 4, 0.99 and minority 1.00 × 2, 0.99, 0.97 × 2.", "The electrons with a U may settle in several states, and this is the lowest that a search found in this cell. The orbitals with a U have less symmetry than the starting structure, and the atoms were free to follow.", "Its Fermi level lies about 0.3 eV above a gap of about 0.5 eV, with 2 electrons between them for every 20 atoms.", "The crystal comes out as a metal with its U, which suits insulators: a U favours moments, and an order of charges or orbitals that would open a gap can be missed."]}, "run_times": {"relaxation_and_ground_state": ["The learned potential PET-MAD, first guess at the structure, which DFT may not use (20 atoms): 10 s on 4 vCPUs (AMD EPYC).", "r²SCAN+U single point (20 atoms, 4×4×4 k-mesh, spin-polarised): 45 s on 4 vCPUs (AMD EPYC).", "r²SCAN+U search for the lowest filling of the orbitals, 3 runs (20 atoms, spin-polarised, light settings): from 49 s (18 k-points) to 15 min (3×3×3 k-mesh) on 4 vCPUs (AMD EPYC), summing to 22 min.", "r²SCAN+U single point, 20 runs: from 13 s (20 atoms, 5×5×5 k-mesh, light settings) to 4.1 min (40 atoms, 224 k-points, spin-polarised) on 16 vCPUs (AMD EPYC), summing to 14 min.", "r²SCAN+U single point, 6 runs (20 atoms, spin-polarised): from 20 s (3×3×3 k-mesh, light settings) to 43 s (4×4×4 k-mesh) on 4 vCPUs (AMD EPYC), summing to 3.4 min.", "r²SCAN+U relaxation, 9 runs (spin-polarised): from 48 s (20 atoms, 180 k-points, 2 steps) to 11 min (40 atoms, 90 k-points, 15 steps) on 16 vCPUs (AMD EPYC), summing to 37 min.", "r²SCAN+U single point with band energies, 3 runs (20 atoms, 448 k-points, spin-polarised): from 89 s (bands at 9 k-points) to 2.1 min (bands at 252 k-points) on 16 vCPUs (AMD EPYC), summing to 5.5 min.", "Together these used 17 vCPU-hours."]}}